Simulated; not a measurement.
{"formula": "Pb4TiO6", "space_group": "Cc", "property": "elastic stiffness", "method": {"name": "r²SCAN, from the stresses under strains of about 1% with the atoms relaxed, at 0 K", "program": "dft", "known_error": "In our tests of r²SCAN on semiconductors and insulators without moments, the bulk modulus was typically 6% from the measured one (167 crystals), and the shear modulus 4%, mostly too high (57)."}, "notes": ["The constants are the independent ones, in Voigt's notation, with x along a and y in the plane of a and b.", "The first three moduli are a polycrystal's, as Hill's means of Reuss's and Voigt's bounds, and they give the sound speeds and the Debye temperature. The hydrostatic bulk modulus is a single crystal's, in the limit of zero pressure. The minimum conductivity is Cahill's estimate of what vibrations alone would carry in the same solid fully disordered, at high temperature, and isn't the crystal's.", "An elastically stable crystal can still have unstable vibrations.", "The values leave out spin–orbit coupling.", "The remaining notes are on the crystal's structure and ground state.", "The gap in r²SCAN is typically 20 to 30% too narrow, by our tests.", "With spin–orbit coupling a gap in r²SCAN is usually too narrow, so it needn't be nearer the real one than the gap without."], "values": {"bulk_modulus_GPa": 32.5, "shear_modulus_GPa": 15.7, "young_modulus_GPa": 40.6, "poisson_ratio": 0.29, "elastically_stable": true, "elastic_constants_GPa": {"C11": 56.4, "C12": 11.8, "C13": 32.2, "C22": 51.1, "C23": 19.2, "C33": 70.5, "C44": 14.0, "C55": 19.8, "C66": 10.3, "C15": -4.8, "C25": -1.4, "C35": -1.7, "C46": 1.0}, "density_g_per_cm3": 7.72, "hydrostatic_bulk_modulus_GPa": 31.2, "bulk_modulus_bounds_GPa": [31.2, 33.8], "shear_modulus_bounds_GPa": [15.0, 16.5], "universal_anisotropy_index": 0.58, "bulk_over_shear_modulus": 2.07, "young_moduli_along_x_y_z_GPa": [40.7, 45.6, 48.9], "linear_compressibilities_along_x_y_z_per_TPa": [12.4, 15.1, 4.52], "longitudinal_sound_speed_km_per_s": 2.63, "transverse_sound_speed_km_per_s": 1.43, "mean_sound_speed_km_per_s": 1.59, "debye_temperature_K": 178, "minimum_lattice_thermal_conductivity_W_per_m_K": 0.43}, "structure": {"cell": {"a": 10.352, "b": 6.682, "c": 12.624, "beta": 106.59}, "sites": [["Pb", "4a", 0, 0.1479, 0], ["Pb", "4a", 0.0874, 0.3213, 0.3083], ["Pb", "4a", 0.2332, 0.2401, 0.6434], ["Pb", "4a", 0.3548, 0.1633, 0.9696], ["Ti", "4a", 0.3621, 0.2651, 0.2277], ["O", "4a", 0.0042, 0.3694, 0.8143], ["O", "4a", 0.073, 0.2791, 0.4838], ["O", "4a", 0.2187, 0.1066, 0.1679], ["O", "4a", 0.3084, 0.4192, 0.329], ["O", "4a", 0.3952, 0.4001, 0.1093], ["O", "4a", 0.3936, 0.1208, 0.5697]], "relaxed_in": "r²SCAN", "starting_structure": "a calculated one from the Alexandria database"}, "ground_state": {"method": "r²SCAN", "program": "dft", "energy_above_hull_meV_per_atom": 101, "magnetic_order": "none"}, "run_times": {"this_property": ["r²SCAN relaxation in a fixed cell for the elastic constants, 9 runs (22 atoms, 50 k-points): from 32 s (4 steps) to 2.0 min (7 steps) on 16 vCPUs (AMD EPYC), summing to 11 min."]}}